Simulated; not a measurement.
{"formula": "CsS3", "space_group": "P-1", "property": "Seebeck coefficient against doping and temperature", "of": {"carriers": "holes"}, "method": {"name": "Boltzmann equation at a constant relaxation time, on HSE06's bands with spin–orbit coupling, as our own script fitted them to its levels and r²SCAN's", "program": "The DFT code and BoltzTraP2 26.3.1", "known_error": "In our only tests with gaps over 1 eV in r²SCAN, on three oxides and TiCoSb, whose gaps reach 2.2 eV, it fell short of all 14 measured coefficients, typically by a third. Our checks add no k-points between the lines that a note describes, so a value can occasionally be off by several times what they show, above all where many bands cross near an edge, as in a supercell."}, "notes": ["Each mass is that of one parabolic band with as many holes and the same conductivity or Seebeck coefficient.", "The values without an axis are for grains of all orientations side by side. In so low a symmetry the axes are the conductivity's principal ones, which are found anew at each doping and temperature.", "While one sign of carrier conducts, the coefficient depends on how the relaxation time changes with energy, and not on its length. The second set of values has scattering in proportion to the density of states, which in doped crystals missed measurements by more, nearly always falling short, and sometimes had the wrong sign.", "The highest power factor is sought among the dopings of 10¹⁷ to 10²¹ per cm³ that give the coefficient the carriers' own sign, and leave the Fermi level within 0.5 eV of the gap.", "Doping only moves the Fermi level in the static crystal's bands, which is crude at 10²¹ per cm³. Phonon drag and polarons are left out, and whether the crystal can be so doped or so heated isn't calculated.", "The remaining notes are on the crystal's structure and ground state.", "The gap in r²SCAN+rVV10 is typically 20 to 30% too narrow, by our tests."], "structure": {"cell": {"a": 4.598, "b": 9.148, "c": 11.563, "alpha": 85.32, "beta": 84.54, "gamma": 89.32}, "sites": [["Cs", "2i", 0.0491, 0.3292, 0.403], ["Cs", "2i", 0.1024, 0.6957, 0.1128], ["S", "2i", 0.2015, 0.0097, 0.7082], ["S", "2i", 0.3598, 0.213, 0.133], ["S", "2i", 0.3604, 0.9677, 0.8712], ["S", "2i", 0.4163, 0.6078, 0.8322], ["S", "2i", 0.4702, 0.3479, 0.6468], ["S", "2i", 0.495, 0.1365, 0.5994]], "relaxed_in": "r²SCAN+rVV10", "starting_structure": "a measured one from the Crystallography Open Database"}, "values": {"net_doping_per_cm3": [1e+18, 1e+19, 1e+20, 1e+21], "seebeck_coefficient_microvolt_per_K": {"300 K": [631, 432, 235, 48], "600 K": [690, 492, 293, 99], "900 K": [727, 529, 331, 135]}, "seebeck_coefficient_with_scattering_by_density_of_states_microvolt_per_K": {"300 K": [602, 404, 208, 15], "600 K": [660, 461, 263, 63], "900 K": [697, 499, 300, 102]}, "seebeck_coefficient_by_axis_microvolt_per_K": {"best conducting": {"300 K": [629, 431, 234, 52], "600 K": [693, 495, 297, 107], "900 K": [733, 535, 337, 144]}, "second": {"300 K": [629, 431, 234, 41], "600 K": [681, 483, 284, 83], "900 K": [714, 516, 317, 118]}, "third": {"300 K": [640, 441, 244, 48], "600 K": [693, 494, 295, 95], "900 K": [725, 527, 328, 129]}}, "conductivity_over_relaxation_time_1e18_per_ohm_m_s": {"300 K": [0.01, 0.1, 0.99, 6.9], "600 K": [0.0068, 0.068, 0.66, 4.8], "900 K": [0.0047, 0.047, 0.45, 3.6]}, "conductivity_over_relaxation_time_by_axis_1e18_per_ohm_m_s": {"best conducting": {"300 K": [0.018, 0.18, 1.7, 12], "600 K": [0.012, 0.12, 1.1, 8.5], "900 K": [0.0083, 0.083, 0.81, 6.5]}, "second": {"300 K": [0.0083, 0.083, 0.81, 5.4], "600 K": [0.0054, 0.053, 0.52, 3.6], "900 K": [0.0035, 0.035, 0.34, 2.5]}, "third": {"300 K": [0.0046, 0.046, 0.46, 3.4], "600 K": [0.0033, 0.033, 0.32, 2.3], "900 K": [0.0022, 0.022, 0.22, 1.7]}}, "fermi_level_below_the_valence_band_top_eV": {"300 K": [-0.13, -0.07, -0.01, 0.09], "600 K": [-0.32, -0.2, -0.08, 0.07], "900 K": [-0.53, -0.36, -0.17, 0.03]}, "conductivity_mass_in_electron_masses": {"300 K": [2.8, 2.8, 2.8, 4.1], "600 K": [4.1, 4.1, 4.3, 5.9], "900 K": [6.0, 6.0, 6.2, 7.9]}, "seebeck_mass_in_electron_masses": {"300 K": [2.9, 2.9, 2.8, 1.6], "600 K": [2.3, 2.3, 2.2, 1.8], "900 K": [2.0, 2.0, 2.0, 1.8]}, "highest_power_factor_over_relaxation_time_1e10_W_per_m_K2_s": {"300 K": 6.0, "600 K": 7.3, "900 K": 7.6}, "doping_at_that_power_factor_per_cm3": {"300 K": 2e+20, "600 K": 3e+20, "900 K": 5e+20}, "seebeck_coefficient_at_that_power_factor_microvolt_per_K": {"300 K": 177, "600 K": 192, "900 K": 193}, "gap_of_these_bands_eV": 2.51}, "ground_state": {"method": "r²SCAN+rVV10", "program": "dft", "energy_above_hull_meV_per_atom": 0, "magnetic_order": "none"}, "notes_on_the_results": {"notes": ["The bands are r²SCAN's, corrected by a fit to HSE06's own levels at 38 k-points. Near the edges the fit misses a point that is left out of it by about 5 meV, on average.", "The bands have a gap of 2.51 eV, against a gap of 1.80 eV in r²SCAN with spin–orbit coupling.", "Within 0.3 eV of their top, the valence bands have maxima at the zone-boundary point k = (0.5, 0.5, 0) (one valley) and at a point near k = (−0.31, 0.31, 0.22) (2 valleys, 0.20 eV lower). Here k is in the reciprocal axes of the conventional cell. Valleys with a barrier of under 15 meV between them count as one. Where two bands cross, the interpolation can make the crossing look like a valley.", "The sums count the calculated bands' states within 1.2 eV of the band edges, with BoltzTraP2's limit on the Fermi function's argument (fd._FD_XMAX) set to 60. For the second set, our script finds the mean squared velocity at each energy in bins of 0.005 meV, on up to eight randomly shifted k-meshes.", "BoltzTraP2 interpolated the bands from 556 k-points that symmetry leaves distinct, and misses further points near the edges by about 1 meV. The crystal's lattice planes lie up to 11.5 Å apart, so each k-point near a band edge was put on a line of 12 across the zone, at right angles to those planes. As a check, the sums were repeated with lines of half as many, and with a Fourier series that is smoother from one line to the next, each time with other random shifts. That changes the given tables of Seebeck coefficients and conductivities by 2% or less, with a coefficient's size taken as at least 86 μV/K and at most 500."]}, "run_times": {"this_property": ["r²SCAN single point (16 atoms, 20 k-points): 10 s on 4 vCPUs (AMD EPYC).", "r²SCAN single point (16 atoms, 84 k-points): 10 s on 16 vCPUs (AMD EPYC).", "r²SCAN single point with band energies, 2 runs (16 atoms, 20 k-points): 10 s (bands at 30 k-points) and 15 s (bands at 98 k-points) on 16 vCPUs (AMD EPYC).", "r²SCAN single point with band energies (16 atoms, 20 k-points, bands at 15 k-points): 15 s on 4 vCPUs (AMD EPYC).", "r²SCAN+SOC single point with band energies, 5 runs (16 atoms, 20 k-points): from 12 s (bands at 4 k-points) to 88 s (bands at 96 k-points) on 16 vCPUs (AMD EPYC), summing to 3.8 min.", "Gaussian-process model of a hybrid's correction to the bands, 3 runs: 1 to 2 s each on 4 vCPUs (AMD EPYC), summing to 4 s.", "HSE06+SOC single point with band energies, 2 runs (16 atoms, 8 k-points, light settings): 2.6 min (bands at 14 k-points) and 2.9 min (bands at 18 k-points) on 16 vCPUs (AMD EPYC).", "r²SCAN+SOC single point with band energies, 3 runs (16 atoms, 20 k-points): from 73 s (bands at 122 k-points) to 2.2 min (bands at 123 k-points) on 16 vCPUs (Intel Xeon), summing to 5.1 min.", "BoltzTraP2, band interpolation and Boltzmann transport, 3 runs (16 atoms, 12 bands): from 17 s (280 irreducible k-points) to 29 s (556 irreducible k-points) on 4 vCPUs (AMD EPYC), summing to 73 s.", "BoltzTraP2, band interpolation and search for valleys (16 atoms, 12 bands, 194 irreducible k-points): 5 s on 4 vCPUs (AMD EPYC).", "Together these used 4.1 vCPU-hours."]}}